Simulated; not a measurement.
{"formula": "NaMgAs", "space_group": "P4/nmm", "property": "lattice thermal conductivity", "of": {"temperature_K": 600}, "method": {"name": "the phonons' Boltzmann equation with three-phonon, four-phonon and isotope scattering, and wave-like tunnelling between branches, on forces from r²SCAN", "program": "The DFT code, phono3py 4.13 and FourPhonon 1.3, with our own scripts for the force constants", "known_error": "In our tests near 300 K, some in PBEsol, crystals that were too anharmonic for this method or had imaginary modes came out at 0.3 to 4 times the measured value."}, "notes": ["Wavevectors q are in the reciprocal axes of the conventional cell.", "The remaining notes are on the crystal's structure and ground state.", "The gap in r²SCAN is typically 20 to 30% too narrow, by our tests."], "caution": "Some of these results are doubtful; see the notes after them.", "values": {"conductivity_W_per_m_K": null}, "structure": {"origin_choice": 2, "cell": {"a": 4.393, "c": 7.111}, "sites": [["Na", "2c", 0.25, 0.25, 0.3674], ["Mg", "2a", 0.75, 0.25, 0], ["As", "2c", 0.25, 0.25, 0.7843]], "relaxed_in": "r²SCAN", "starting_structure": "a measured one from the Crystallography Open Database"}, "ground_state": {"method": "r²SCAN", "program": "dft", "energy_above_hull_meV_per_atom": 0, "magnetic_order": "none"}, "notes_on_the_results": {"notes": ["The conductivity isn't settled, since at 600 K the calculated widths of its phonons are on average 14.0% of their frequencies, and we trust this perturbation theory only up to 8%. Without four-phonon scattering, whose calculated rates are unsure once they are so high, the mean width would be 7.6%. The fitted force constants give no imaginary phonon.", "The solution itself came to 1.17 W/(m K), as a mean over directions. That and the figures below may be far off, and count as no values. In our tests, crystals that were too anharmonic mostly came out at 0.4 to 0.9 times their measured conductivities, but CuI at 4 times. The force constants were fitted to the forces in 108 randomly displaced supercells, with Born charges found by perturbation theory with r²SCAN.", "By direction, the solution came to 1.38 W/(m K) in the plane of a and b, and 0.76 along c.", "The heat capacity is 1.78 MJ/(m³ K). In displacements as large as classical thermal motion's, the cubic forces are 28% of the harmonic ones. The strongest bonds set that figure, which says little of a loosely held atom. Over all the modes, most of which carry little heat, the phonons' widths are on average 14.0% of their frequencies, and would be 7.6% without four-phonon scattering. Four-phonon collisions make 28% of the scattering of those that carry the heat.", "Half of the heat is carried by phonons below 61 cm⁻¹, and nine tenths below 274, in a spectrum that reaches 349. Half is carried by free paths of over 3.0 nm, in modes that hold 2.2% of the heat capacity. Half is carried by phonons that are faster than 2.5 km/s, and half by those that live longer than 1.3 ps. These medians follow whichever modes still carry the heat, so more scattering can raise them.", "By frequency, in steps of 50 cm⁻¹ from zero, the shares of the heat are 40, 21, 11, 1, 10, 12 and 6%. By branch, counted from the lowest at each wavevector, the first 6 carry 15, 25, 18, 2, 1 and 1%, and the other 12 together 37%.", "These are the 8 modes with the largest shares of the heat on this mesh of 2,025 wavevectors, each with its number of equivalent wavevectors, its frequency, speed and lifetime, and their joint share: branch 2 at q = (1/15, 0, 1/9), ×8, 22 cm⁻¹, 3.0 km/s, 24 ps, 4.1%; branch 3 at q = (1/15, 0, 0), ×4, 26 cm⁻¹, 5.1 km/s, 12 ps, 3.6%; branch 3 at q = (0, 0, 1/9), ×2, 25 cm⁻¹, 4.7 km/s, 18 ps, 2.3%; branch 2 at q = (1/15, 1/15, 0), ×4, 25 cm⁻¹, 3.4 km/s, 20 ps, 2.2%; branch 3 at q = (1/15, 0, 1/9), ×8, 33 cm⁻¹, 4.5 km/s, 5.3 ps, 2.1%; branch 2 at q = (1/15, 1/15, 1/9), ×8, 28 cm⁻¹, 3.2 km/s, 11 ps, 1.9%; branch 2 at q = (2/15, 1/15, 1/9), ×16, 38 cm⁻¹, 3.2 km/s, 4.8 ps, 1.4%; branch 1 at q = (1/15, 1/15, 1/9), ×8, 24 cm⁻¹, 2.7 km/s, 9.6 ps, 1.2%. The modes nearest Γ also stand for the longer waves that the mesh misses, so their shares, and those of the lowest frequencies, depend on the mesh. The four-phonon rates are sampled at random, so the lifetime and share of a mode that is scattered mostly that way can be far off.", "It would be 44% higher without four-phonon scattering, 1% higher with one isotope of each element, and 1% lower by relaxation times, which treat every collision as resisting the flow. Tunnelling between modes gives 16% of it, or 0.19 W/(m K), which is left out of the shares of the heat above. Our own correction for the longest sound waves, which phono3py's mesh samples poorly, gives 8% of the conductivity. In grains of 100 nm, whose walls scatter every phonon, it is 1.05 W/(m K), or 90% as much. Of the heat in those grains, tunnelling aside, half is carried below 75 cm⁻¹ and nine tenths below 280, and the lowest three branches carry 53%. With the bulk crystal's tunnelling, the conductivity within such a grain is 1.26 W/(m K) along a, 1.26 along b and 0.63 along c. Tunnelling isn't calculated again for the mean values without four-phonon scattering, with one isotope of each element and in grains, but is held at 0.19 W/(m K).", "By the fitted force constants, the lowest optical mode at Γ is 81 cm⁻¹, moving the atoms mostly perpendicular to c, with 81% of its kinetic energy on Na and 16% on As; and the lowest mode of the waves that double the cell, at Z, is 39 cm⁻¹, moving the atoms mostly perpendicular to c, with 74% of its kinetic energy on As and 24% on Mg. Under 40 cm⁻¹ the fit can be off by tens of cm⁻¹, and can hide a weak instability.", "At 600 K its phonons are strongly damped. Heat then also shifts their frequencies, which is left out, and can change the value by a third or more.", "A separate calculation of its harmonic spectrum, by frozen waves, found no imaginary mode at its own wavevectors."]}, "run_times": {"this_property": ["Drawing of randomly displaced supercells: 1 s on 4 vCPUs (AMD EPYC).", "r²SCAN single point, 104 runs: from 9 s (18 atoms, 12 k-points) to 30 s (30 atoms, 12 k-points) on 4 vCPUs (AMD EPYC), summing to 30 min.", "r²SCAN single point, 8 runs: from 7 s (30 atoms, 16 k-points) to 14 s (30 atoms, 3×3×3 k-mesh) on 16 vCPUs (AMD EPYC), summing to 87 s.", "r²SCAN DFPT permittivity and Born charges with their ground state (6 atoms, 100 k-points, 600-point k-mesh for the density and further k-points of its own for the field's response): 76 s on 4 vCPUs (AMD EPYC).", "phono3py and FourPhonon, phonon Boltzmann transport with three-phonon scattering and randomly sampled four-phonon processes, after a fit of force constants to given forces (6 atoms, 2,025 three-phonon q-points): 4.1 min on 16 vCPUs (AMD EPYC).", "Together these used 3.6 vCPU-hours."]}}